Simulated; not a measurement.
{"material": "amorphous SiO₂/largely crystalline HfO₂ with an oxide layer of 75% Pb and 25% Ta", "family": "dipole layers between amorphous silica and largely crystalline hafnia", "design": {"dopant": "Pb", "codopant": "Ta", "share": 25}, "added_cations_1e14_per_cm2": {"Pb": 5.44, "Ta": 1.81}, "method": "Learned potentials made this structure. NEP89 quenched the two films, and PET-MAD relaxed them, and then, with every mass set to 25 u, melted the middle of the stack at 5000 K, held it at 3200 K for 4.5 ps, cooled it to 1400 K in 9 ps and then to 100 K, and relaxed it. r²SCAN at 500 eV (PAW, Γ point, dipole correction) then relaxed it for up to 12 steps, towards 0.12 eV/Å. Atoms tagged 0 stayed where the potentials put them, and those tagged 2 moved as one body. The undoped stacks' and crystalline oxides' values were calculated beforehand in the DFT code, with the same PAW files. A threshold shift is the vacuum step of a blank, which is the same stack with a layer of HfO₂, less this stack's.", "check_against_measurements": "This method missed its check: for six elements, differences between mean shifts were 0.32 V off, where 0.25 was allowed and predicting no change gives 0.44. That supports a large change's direction, and not its size. The other quantities are unchecked. No measured shift was compared for Pb.", "limits": "There is no silicon channel, gate metal or fixed charge, and the layer was put at the interface by hand. The potentials have no explicit long-range electrostatics. PET-MAD's energies favour large dipoles more than r²SCAN's do, so it probably exaggerates differences between layers. The slab's free faces can set its gap. The melt's height is fixed by an assumed volume for each oxide, which the added thickness mostly repeats.", "note": "This is one small glass. Its step scatters from glass to glass by 0.6 to 1.2 V, depending on the layer, so only the mean of many is a prediction. A state's shares are as the DFT code divides it among the atoms, and another division would give other shares.", "zero_of_the_shifts": "The blank only adds HfO₂ to HfO₂, which should shift nothing, yet its vacuum step lies 0.26 ± 0.05 V from that of the stack with no layer, for an unknown cause. So the zero of these shifts is unsure by about that much, and those from the blank were mostly more negative than the measured ones.", "threshold_shift_of_all_cells_V": {"mean": -0.718, "standard_error": 0.073, "cells": 128, "mean_from_the_stack_with_no_layer": -0.453}, "r2SCAN": {"vacuum_step_hafnia_less_silica_eV": 0.526, "slab_gap_eV": 3.608, "highest_filled_state_shares": {"Si": 0.0, "O": 0.93, "Hf": 0.05, "Ta": 0.0, "Pb": 0.02}, "lowest_empty_state_shares": {"Si": 0.03, "O": 0.39, "Hf": 0.02, "Ta": 0.1, "Pb": 0.46}, "threshold_shift_V": -0.922, "largest_force_left_eV_per_angstrom": 0.081, "dopants": {"Pb": {"effective_coordination_number": 3.8, "oxygen_bond_angstrom": 2.367, "share_of_its_oxygens_on_Si": 0.45, "share_of_its_oxygens_on_Hf": 0.68}, "Ta": {"effective_coordination_number": 4.93, "oxygen_bond_angstrom": 1.93, "share_of_its_oxygens_on_Si": 0.4, "share_of_its_oxygens_on_Hf": 0.5}}, "Si_O_Si_bridges": 41, "oxygens_on_one_Si": 14, "O_O_bonds": 0}, "structure_from_the_learned_potentials": {"cell_angstrom": [10.5, 10.5, 31.0], "elements": "Si O O Si Si Si Si O O Si Si O Si O O O O O O Si O O Si O O O O Si O Si O Si O O O O O O Si O O O Si O Si O Si Si O Si O Si Si O O Si O O O O O O O Si O Si O O O O O O O O O O Hf O O O O O O Hf Hf O Hf Hf Hf Hf O Hf O O Hf Hf Hf O O O O O O Hf Hf O O O O O O O Hf O O Hf O O O O O Hf O Hf O O O O O O O Hf O Hf O Hf Hf O O O Hf O Hf Hf O O Ta O Pb Pb Pb O O O Pb O Pb O Pb O O O Ta", "tags": "1110011111001010100011011001101010001010101110000111001010011011011101011112112112111111121112112111212211211121221112212111221212211211211122111111111111111111111", "positions_angstrom": [[1.218, 8.554, 13.578], [4.364, 4.85, 10.724], [2.807, 8.254, 13.829], [3.596, 3.694, 6.816], [5.059, 10.08, 8.636], [7.381, 3.245, 14.533], [3.527, 6.024, 11.463], [9.612, 0.529, 12.508], [0.851, 9.029, 12.044], [10.086, 6.998, 15.326], [6.963, 6.134, 8.404], [6.933, 4.547, 8.694], [8.759, 4.644, 11.992], [4.485, 0.013, 5.426], [5.77, 2.946, 14.327], [4.47, 0.942, 7.94], [1.559, 1.025, 11.868], [0.477, 1.61, 8.083], [4.698, 9.013, 7.488], [1.615, 8.083, 7.275], [3.624, 5.815, 13.09], [10.291, 5.861, 9.541], [4.222, 6.594, 6.769], [10.395, 4.362, 11.696], [8.107, 3.639, 10.888], [10.227, 4.294, 7.425], [6.672, 10.283, 8.803], [4.596, 9.081, 11.333], [3.505, 2.001, 13.47], [5.058, 1.201, 6.423], [8.136, 1.802, 14.485], [3.952, 9.093, 6.025], [10.259, 0.019, 9.998], [4.401, 7.62, 5.488], [2.312, 8.982, 6.066], [0.42, 6.954, 7.203], [3.967, 7.575, 11.292], [8.428, 6.353, 7.701], [4.348, 3.408, 9.937], [5.656, 6.439, 7.512], [0.489, 7.116, 13.939], [4.059, 3.789, 8.364], [3.161, 1.27, 12.042], [3.494, 2.3, 10.809], [7.245, 3.285, 9.595], [4.502, 2.638, 5.972], [7.608, 0.792, 7.904], [0.862, 3.185, 7.9], [8.03, 2.126, 8.775], [3.744, 6.979, 14.291], [9.722, 5.518, 15.824], [0.778, 4.89, 10.412], [9.959, 5.845, 7.942], [2.048, 3.235, 6.8], [8.405, 6.171, 11.989], [10.395, 0.1, 8.337], [6.814, 7.052, 9.681], [1.39, 3.783, 9.327], [3.802, 5.15, 6.168], [4.209, 9.7, 9.894], [3.933, 10.332, 12.212], [8.996, 0.065, 7.475], [9.25, 3.731, 18.305], [4.377, 2.208, 14.872], [0.916, 9.347, 8.076], [0.314, 0.01, 11.535], [5.811, 2.698, 10.062], [6.165, 9.085, 11.613], [6.688, 1.162, 6.588], [1.984, 5.776, 11.022], [2.917, 7.122, 7.684], [8.179, 4.072, 13.406], [8.66, 10.029, 21.205], [0.616, 1.046, 18.312], [9.014, 4.914, 20.819], [6.688, 0.289, 25.574], [7.971, 3.495, 19.974], [3.94, 5.088, 20.85], [8.618, 6.066, 23.934], [1.132, 3.882, 21.04], [0.498, 9.258, 20.613], [9.882, 4.025, 23.193], [3.345, 3.078, 15.808], [3.955, 10.278, 17.256], [6.105, 8.057, 18.128], [5.392, 9.932, 18.924], [1.808, 2.266, 17.151], [4.918, 6.838, 21.189], [0.149, 2.45, 22.317], [5.215, 5.866, 24.444], [9.095, 7.572, 21.784], [5.468, 2.408, 22.678], [0.555, 6.494, 20.419], [3.528, 9.457, 24.402], [6.744, 10.07, 20.629], [10.302, 5.921, 22.48], [7.554, 7.644, 23.228], [3.838, 2.463, 21.441], [6.939, 4.708, 18.644], [6.798, 9.353, 16.599], [6.6, 4.867, 25.418], [0.487, 7.781, 16.434], [0.32, 7.566, 23.698], [5.448, 9.908, 24.384], [2.335, 10.466, 19.999], [6.253, 8.434, 21.708], [7.362, 2.732, 23.484], [6.148, 6.086, 22.647], [7.525, 3.927, 15.982], [3.52, 10.286, 21.502], [1.94, 2.529, 23.319], [3.424, 7.647, 22.043], [2.692, 0.6, 23.146], [6.013, 7.936, 24.554], [3.079, 6.177, 15.524], [9.569, 7.825, 19.766], [6.35, 2.664, 20.8], [6.333, 0.321, 22.767], [4.574, 4.152, 23.421], [7.106, 9.71, 13.982], [3.461, 6.597, 24.946], [2.84, 4.132, 22.268], [1.602, 3.999, 18.121], [10.028, 1.036, 14.53], [8.496, 9.323, 23.845], [9.84, 0.857, 23.289], [9.455, 0.204, 16.193], [8.852, 2.453, 25.523], [9.409, 2.278, 20.709], [1.788, 5.692, 22.911], [4.408, 1.343, 23.97], [0.237, 4.759, 19.437], [7.068, 6.744, 16.795], [8.13, 0.981, 24.404], [4.361, 8.358, 16.899], [10.135, 9.316, 22.654], [8.254, 4.108, 24.619], [7.848, 0.872, 19.203], [1.136, 1.062, 21.123], [2.274, 9.229, 18.331], [2.411, 7.724, 23.702], [1.406, 9.656, 23.45], [9.78, 0.494, 19.787], [0.6, 9.715, 16.942], [9.766, 9.327, 18.435], [0.614, 2.419, 15.442], [8.206, 5.2, 17.287], [0.666, 9.761, 14.528], [7.098, 0.618, 12.305], [4.514, 3.372, 19.427], [2.809, 6.909, 17.802], [5.308, 7.434, 14.399], [9.444, 6.293, 18.399], [4.828, 0.93, 15.776], [7.416, 1.042, 16.979], [2.241, 0.344, 16.326], [8.232, 8.015, 10.896], [7.52, 8.338, 19.495], [1.798, 4.478, 14.491], [4.85, 7.002, 19.204], [3.237, 1.281, 18.592], [8.698, 7.736, 14.894], [6.918, 8.291, 15.063]]}, "structure_after_r2SCAN": {"cell_angstrom": [10.5, 10.5, 31.0], "elements": "Si O O Si Si Si Si O O Si Si O Si O O O O O O Si O O Si O O O O Si O Si O Si O O O O O O Si O O O Si O Si O Si Si O Si O Si Si O O Si O O O O O O O Si O Si O O O O O O O O O O Hf O O O O O O Hf Hf O Hf Hf Hf Hf O Hf O O Hf Hf Hf O O O O O O Hf Hf O O O O O O O Hf O O Hf O O O O O Hf O Hf O O O O O O O Hf O Hf O Hf Hf O O O Hf O Hf Hf O O Ta O Pb Pb Pb O O O Pb O Pb O Pb O O O Ta", "tags": "1110011111001010100011011001101010001010101110000111001010011011011101011112112112111111121112112111212211211121221112212111221212211211211122111111111111111111111", "positions_angstrom": [[1.198, 8.495, 13.555], [4.368, 4.848, 10.708], [2.786, 8.209, 13.827], [3.596, 3.694, 6.816], [5.059, 10.08, 8.636], [7.32, 3.204, 14.449], [3.521, 6.013, 11.454], [9.603, 0.464, 12.48], [0.859, 8.978, 12.008], [10.076, 6.916, 15.284], [6.963, 6.134, 8.404], [6.933, 4.547, 8.694], [8.743, 4.65, 11.968], [4.485, 0.013, 5.426], [5.715, 2.848, 14.263], [4.47, 0.942, 7.94], [1.541, 0.992, 11.808], [0.477, 1.61, 8.083], [4.698, 9.013, 7.488], [1.615, 8.083, 7.275], [3.634, 5.793, 13.066], [10.296, 5.862, 9.536], [4.222, 6.594, 6.769], [10.382, 4.356, 11.692], [8.132, 3.647, 10.846], [10.227, 4.294, 7.425], [6.672, 10.283, 8.803], [4.565, 9.065, 11.33], [3.421, 1.984, 13.456], [5.058, 1.201, 6.423], [8.132, 1.793, 14.38], [3.952, 9.093, 6.025], [10.243, -0.012, 9.983], [4.401, 7.62, 5.488], [2.312, 8.982, 6.066], [0.42, 6.954, 7.203], [3.915, 7.571, 11.256], [8.428, 6.353, 7.701], [4.346, 3.403, 9.937], [5.656, 6.439, 7.512], [0.478, 7.049, 13.896], [4.059, 3.789, 8.364], [3.134, 1.256, 12.021], [3.485, 2.297, 10.801], [7.24, 3.283, 9.587], [4.502, 2.638, 5.972], [7.608, 0.792, 7.904], [0.862, 3.185, 7.9], [8.03, 2.126, 8.775], [3.74, 6.94, 14.283], [9.692, 5.44, 15.768], [0.767, 4.884, 10.414], [9.959, 5.845, 7.942], [2.048, 3.235, 6.8], [8.415, 6.181, 11.958], [10.395, 0.1, 8.337], [6.806, 7.048, 9.678], [1.39, 3.783, 9.327], [3.802, 5.15, 6.168], [4.204, 9.7, 9.886], [3.907, 10.322, 12.2], [8.996, 0.065, 7.475], [9.13, 3.659, 18.202], [4.32, 2.146, 14.848], [0.916, 9.347, 8.076], [0.309, -0.042, 11.516], [5.809, 2.693, 10.053], [6.129, 9.042, 11.619], [6.688, 1.162, 6.588], [1.981, 5.755, 11.018], [2.917, 7.122, 7.684], [8.074, 4.08, 13.335], [8.452, 10.031, 21.14], [0.552, 0.964, 18.325], [8.786, 4.821, 20.72], [6.448, 0.24, 25.511], [7.779, 3.379, 19.859], [3.691, 5.07, 20.799], [8.378, 6.016, 23.871], [0.93, 3.807, 20.984], [0.283, 9.198, 20.555], [9.642, 3.976, 23.13], [3.312, 3.012, 15.811], [3.852, 10.208, 17.214], [5.991, 7.97, 18.054], [5.263, 9.867, 18.834], [1.722, 2.204, 17.137], [4.693, 6.801, 21.126], [-0.081, 2.397, 22.272], [4.975, 5.816, 24.381], [8.855, 7.529, 21.714], [5.231, 2.361, 22.619], [0.337, 6.416, 20.399], [3.288, 9.408, 24.339], [6.547, 10.025, 20.566], [10.06, 5.871, 22.434], [7.314, 7.594, 23.165], [3.616, 2.432, 21.36], [6.813, 4.628, 18.523], [6.75, 9.286, 16.558], [6.36, 4.818, 25.355], [0.48, 7.697, 16.398], [0.08, 7.517, 23.635], [5.208, 9.859, 24.321], [2.163, 10.467, 19.935], [6.039, 8.392, 21.617], [7.122, 2.683, 23.422], [5.892, 6.044, 22.574], [7.442, 3.891, 15.887], [3.335, 10.25, 21.44], [1.7, 2.479, 23.256], [3.212, 7.606, 21.996], [2.452, 0.551, 23.084], [5.773, 7.887, 24.491], [3.092, 6.104, 15.501], [9.396, 7.768, 19.713], [6.154, 2.626, 20.746], [6.093, 0.272, 22.704], [4.334, 4.103, 23.358], [7.159, 9.669, 13.957], [3.221, 6.548, 24.883], [2.606, 4.09, 22.223], [1.486, 3.932, 18.105], [10.01, 0.992, 14.502], [8.256, 9.274, 23.782], [9.6, 0.808, 23.226], [9.419, 0.207, 16.166], [8.612, 2.403, 25.46], [9.283, 2.242, 20.592], [1.548, 5.642, 22.849], [4.168, 1.294, 23.908], [0.065, 4.682, 19.396], [6.982, 6.694, 16.704], [7.89, 0.932, 24.342], [4.255, 8.299, 16.832], [9.902, 9.274, 22.603], [8.014, 4.059, 24.556], [7.692, 0.899, 19.109], [0.944, 0.969, 21.136], [2.172, 9.169, 18.307], [2.171, 7.675, 23.639], [1.166, 9.606, 23.387], [9.608, 0.435, 19.719], [0.515, 9.631, 16.929], [9.616, 9.262, 18.354], [0.586, 2.39, 15.388], [8.119, 5.13, 17.217], [0.614, 9.692, 14.492], [7.103, 0.589, 12.308], [4.322, 3.378, 19.371], [2.706, 6.812, 17.74], [5.298, 7.406, 14.356], [9.311, 6.241, 18.328], [4.742, 0.835, 15.712], [7.323, 0.988, 16.874], [2.13, 0.288, 16.29], [8.193, 8.033, 10.912], [7.368, 8.31, 19.432], [1.804, 4.399, 14.473], [4.745, 6.902, 19.127], [3.141, 1.239, 18.535], [8.709, 7.695, 14.878], [6.921, 8.235, 15.031]]}, "run_times": ["melt and quench of 2 cells with the learned potential PET-MAD, 64 runs (163 atoms): 2,686 to 6,185 s each on 4 vCPUs (AMD EPYC).", "r²SCAN relaxation, 128 runs (163 atoms): 104 to 767 s each on 16 vCPUs (AMD EPYC, Intel Xeon).", "HSE06 single point, 4 runs (163 atoms): 394 to 766 s each on 16 vCPUs (AMD EPYC, Intel Xeon)."]}